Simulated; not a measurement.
{"title": "GeH₄(g) → GeH₃* + H*, at the two atoms of one dimer (bare Si and bare Si) on Si₀.₅Ge₀.₅(001)-2×1, strained to the lattice of Si (−2.0%)", "sort": "dissociative adsorption", "process": "epitaxy on Si₀.₅Ge₀.₅ from the vapour, or its doping, pretreatment or contamination", "equation": "GeH₄(g) → GeH₃* + H*", "surface": "Si₀.₅Ge₀.₅(001)-2×1, strained to the lattice of Si (−2.0%): rows of dimers, eight to a cell. It is clean. The site is the two atoms of one dimer (Si and Si), which are bare. In the equation, * marks a group on the surface.", "molecules": ["germane"], "series": [{"series": "dissociative adsorption, as the crystal changes (reaction: GeH₄(g) → GeH₃* + H*; face: (001)-2×1; cover of the other sites: none; strain: that of growth on Si; at the two atoms of one dimer (bare Si and bare Si))", "what_changes": "the crystal", "here": "Si₀.₅Ge₀.₅"}, {"series": "dissociative adsorption, as the reaction changes (crystal: Si₀.₅Ge₀.₅; face: (001)-2×1; cover of the other sites: none; strain: that of growth on Si; at the two atoms of one dimer (bare Si and bare Si))", "what_changes": "the reaction", "here": "GeH₄(g) → GeH₃* + H*"}, {"series": "dissociative adsorption, as the site's atoms change (reaction: GeH₄(g) → GeH₃* + H*; crystal: Si₀.₅Ge₀.₅; face: (001)-2×1; cover of the other sites: none; site: the two atoms of one dimer; strain: that of growth on Si)", "what_changes": "the site's atoms", "here": "at the two atoms of one dimer (bare Si and bare Si)"}, {"series": "dissociative adsorption, as the strain changes (reaction: GeH₄(g) → GeH₃* + H*; crystal: Si₀.₅Ge₀.₅; face: (001)-2×1; cover of the other sites: none; at the two atoms of one dimer (bare Si and bare Si))", "what_changes": "the strain", "here": "that of growth on Si"}], "method": {"slab": "The slab has 7 atomic layers, and was built, before its strain, at the weighted mean of the r²SCAN+rVV10 lattice constants of Si and Ge. Its atoms are in one fixed random arrangement, apart from the site's, and other arrangements would give other values. Its lowest two layers are held, as is the underside's ending of H. The top's reconstruction and cover were chosen, and weren't tested against others. For this record DFT relaxed all but the 64 held atoms of the slab's 144 (Ge₅₅Si₅₇H₃₂), in a periodic cell of 15.37 by 15.37 Å at 90° (2.36 nm²) that is 25 Å high.", "dft": "Plane-wave PAW DFT in our DFT code, with a cutoff of 510 eV (around which the plane waves fade out), the single k-point (0.25, 0.25), Gaussian smearing of 0.02 eV and a dipole correction. Each gas is one molecule in a box, at the same cutoff. Structures were converged on r²SCAN+rVV10's own forces, to 0.03 eV/Å unless a doubt says otherwise, by our optimiser, in which a learned potential only chooses the next point. Each energy is then a single point with a search for lower electronic states, magnetic ones included. The values in HSE06-D3(BJ), rev-vdW-DF2 and RPBE are such single points on r²SCAN+rVV10's structures, and not those methods' own minima or saddles. RPBE has no dispersion term, so can put a state that dispersion binds, as it does a large adsorbed molecule, far too high.", "search": "Paths were searched with the potential PET-MAD (PET-MAD-S 1.6, learned from r²SCAN without spin), with D3(BJ) added. From 2 choices of reacting atoms it relaxed 197 poses with the bonds half made, tried to climb from 12 of them to saddles, and drove the bonds from 20 other starts, and found 15 paths, repeats included. Some of those tries were on this slab with its other bare atoms of group IV capped by H, since the potential can let them catch the fragments. A saddle from there was only a first guess on the bare slab. One of the lowest paths was then tried in DFT. Each saddle has a negative curvature in DFT, and was followed down on both sides. A lower path, or another reaction altogether, may exist. Any barrier between the gas and the path's start wasn't searched for in DFT.", "zero_point_terms": "They are harmonic, from the vibrations of 11 atoms at and around the reacting bonds, with all the others held. Each is for r²SCAN+rVV10's own states, and needn't suit a method whose value is between others. ", "warnings": "The optimiser's points go through the program's interface for dynamics, which can warn of a trajectory's energy whenever the search jumps to an unrelated structure. A real change of electronic state at a given structure shows against its single point, and is then listed as a doubt."}, "known_errors": ["This sort of step missed our check against measurements. Against 3 measured activation energies of hydrides' and HCl's sticking on Si(001) and Ge(001), with zero-point terms added and the lowest of our mechanisms for each, r²SCAN+rVV10 was off by 0.33 eV on average (98% of their mean size), and too low in each. On the same structures the error was 0.26 eV (77%) in HSE06-D3(BJ), 0.21 eV (62%) in rev-vdW-DF2, 0.19 eV (57%) in RPBE. An apparent activation energy of sticking is only a rough measure of the saddle's energy from the gas.", "In 94 random steps of this kind, a second search with two to four times the tries found a path more than 0.1 eV lower, or one with no barrier, in 6, where barriers averaged 1.0 eV. Six slower ones hadn't ended, and neither search can find a mechanism that wasn't among its routes.", "On our structures, mostly of non-metals, VASP's single points repeated 133 of r²SCAN+rVV10's barriers to 0.008 eV on average (1% of their mean size), and 159 reaction energies to 0.012 eV (1%). A finer k-mesh moved such values by under 0.01 eV on average (under 1%), and by 0.17 eV at most.", "Energies are electronic ones, extrapolated to no smearing, with no zero-point, thermal or entropy terms and no spin–orbit coupling. They hold for this slab and coverage, and the slab's size wasn't varied for this case."], "reacting_bonds": {"site_and_mechanism": "GeH₃ goes to a surface Si atom and H to the other", "bonds_to_form": ["Ge145–Si11", "H146–Si12"], "bonds_to_break": ["Ge145–H146"]}, "outcome": "One saddle was found on the path.", "values": [{"quantity": "barrier", "definition": "The energy of the saddle less that of the adsorbed complex. The path itself starts 0.16 eV above the latter, and no barrier between those two was calculated.", "eV": {"r²SCAN+rVV10": 0.53, "HSE06-D3(BJ)": 0.59, "rev-vdW-DF2": 0.56, "RPBE": 0.36}, "agreement": "The slab's 3 methods with dispersion span 0.06 eV, or 11% of r²SCAN+rVV10's value.", "zero_point_term_to_add_eV": {"r²SCAN+rVV10": -0.03}}, {"quantity": "saddle's energy from the gas", "definition": "The energy of the saddle less that of the reactants apart. It's negative where the saddle lies below the gas's level.", "eV": {"r²SCAN+rVV10": -0.03, "HSE06-D3(BJ)": -0.1, "rev-vdW-DF2": 0.09, "RPBE": 0.46}, "agreement": "The slab's 3 methods with dispersion disagree on the sign, and span 0.19 eV.", "zero_point_term_to_add_eV": {"r²SCAN+rVV10": 0.0}}, {"quantity": "reverse barrier", "definition": "The energy of the saddle less that of the path's end.", "eV": {"r²SCAN+rVV10": 2.29, "HSE06-D3(BJ)": 2.27, "rev-vdW-DF2": 2.13, "RPBE": 2.12}, "agreement": "The slab's 3 methods with dispersion span 0.16 eV, or 7% of r²SCAN+rVV10's value.", "zero_point_term_to_add_eV": {"r²SCAN+rVV10": -0.05}}, {"quantity": "largest rise", "definition": "Each method's own largest rise from one state to a later one, between the reactants and the products, among the states that it calculated. In r²SCAN+rVV10 it's from the adsorbed complex to the saddle.", "eV": {"r²SCAN+rVV10": 0.53, "HSE06-D3(BJ)": 0.59, "rev-vdW-DF2": 0.56, "RPBE": 0.46}, "agreement": "The slab's 3 methods with dispersion span 0.06 eV, or 11% of r²SCAN+rVV10's value.", "zero_point_term_to_add_eV": {"r²SCAN+rVV10": -0.03}}, {"quantity": "adsorption energy", "definition": "The energy of the adsorbed complex less that of the reactants apart. It's negative where the gas binds, before it reacts. Only places near the reacting sites were searched.", "eV": {"r²SCAN+rVV10": -0.56, "HSE06-D3(BJ)": -0.68, "rev-vdW-DF2": -0.47, "RPBE": 0.1}, "agreement": "The slab's 3 methods with dispersion agree on the sign, and span 0.21 eV, or 38% of r²SCAN+rVV10's value. RPBE, without dispersion, has the opposite sign to r²SCAN+rVV10.", "zero_point_term_to_add_eV": {"r²SCAN+rVV10": 0.03}}, {"quantity": "reaction energy", "definition": "The energy of the path's end less that of the reactants apart. It's negative where the step releases energy. The product is the minimum in which this path ends, and may not be the lowest.", "eV": {"r²SCAN+rVV10": -2.32, "HSE06-D3(BJ)": -2.37, "rev-vdW-DF2": -2.03, "RPBE": -1.66}, "agreement": "The slab's 3 methods with dispersion agree on the sign, and span 0.34 eV, or 15% of r²SCAN+rVV10's value. RPBE, without dispersion, has the same sign as r²SCAN+rVV10.", "zero_point_term_to_add_eV": {"r²SCAN+rVV10": 0.05}}], "rate_constants": {"about": "log₁₀ of rates in s⁻¹ over one saddle at one site, by harmonic transition-state theory. Each takes its method's energies, and r²SCAN+rVV10's quantum vibrations of the atoms that the zero-point terms cover, with those under 50 cm⁻¹ raised to that. The spread is that of the methods with dispersion. It isn't the whole error, since tunnelling, other paths, anharmonic motion and the other atoms' entropy are left out. None is given where a barrier is too low for the theory, or from a molecule that the method binds by under 3kT. They haven't been checked against measurements, and aren't rates of growth or etching.", "tables": [{"of": "From the gas over the saddle. It's for a free site and an ideal gas at 1 Torr, and holds while adsorbed molecules mostly desorb again. None is given where they would mostly fill the site.", "rates": [{"celsius": 400, "log10_per_second": {"r²SCAN+rVV10": 2.6, "HSE06-D3(BJ)": 3.2, "rev-vdW-DF2": 1.7, "RPBE": -1.0}, "spread_in_decades": 1.5}, {"celsius": 600, "log10_per_second": {"r²SCAN+rVV10": 2.7, "HSE06-D3(BJ)": 3.1, "rev-vdW-DF2": 2.0, "RPBE": -0.1}, "spread_in_decades": 1.1}, {"celsius": 800, "log10_per_second": {"r²SCAN+rVV10": 2.8, "HSE06-D3(BJ)": 3.2, "rev-vdW-DF2": 2.3, "RPBE": 0.6}, "spread_in_decades": 0.9}, {"celsius": 1000, "log10_per_second": {"r²SCAN+rVV10": 3.0, "HSE06-D3(BJ)": 3.2, "rev-vdW-DF2": 2.5, "RPBE": 1.0}, "spread_in_decades": 0.7}]}, {"of": "From the adsorbed complex over the saddle. The molecule can desorb instead, so this doesn't rank gases by how readily they react. ", "rates": [{"celsius": 400, "log10_per_second": {"r²SCAN+rVV10": 8.6, "HSE06-D3(BJ)": 8.2, "rev-vdW-DF2": 8.4, "RPBE": null}, "spread_in_decades": 0.4}, {"celsius": 600, "log10_per_second": {"r²SCAN+rVV10": 9.5, "HSE06-D3(BJ)": 9.2, "rev-vdW-DF2": 9.3, "RPBE": null}, "spread_in_decades": 0.3}, {"celsius": 800, "log10_per_second": {"r²SCAN+rVV10": 10.0, "HSE06-D3(BJ)": 9.8, "rev-vdW-DF2": 9.9, "RPBE": null}, "spread_in_decades": 0.2}, {"celsius": 1000, "log10_per_second": {"r²SCAN+rVV10": 10.4, "HSE06-D3(BJ)": 10.2, "rev-vdW-DF2": 10.3, "RPBE": null}, "spread_in_decades": 0.2}]}, {"of": "Backwards from the path's end over the saddle.", "rates": [{"celsius": 400, "log10_per_second": {"r²SCAN+rVV10": -4.0, "HSE06-D3(BJ)": -3.8, "rev-vdW-DF2": -2.8, "RPBE": -2.7}, "spread_in_decades": 1.2}, {"celsius": 600, "log10_per_second": {"r²SCAN+rVV10": -0.1, "HSE06-D3(BJ)": 0.0, "rev-vdW-DF2": 0.8, "RPBE": 0.9}, "spread_in_decades": 0.9}, {"celsius": 800, "log10_per_second": {"r²SCAN+rVV10": 2.3, "HSE06-D3(BJ)": 2.4, "rev-vdW-DF2": 3.1, "RPBE": 3.1}, "spread_in_decades": 0.8}, {"celsius": 1000, "log10_per_second": {"r²SCAN+rVV10": 4.0, "HSE06-D3(BJ)": 4.1, "rev-vdW-DF2": 4.6, "RPBE": 4.7}, "spread_in_decades": 0.6}]}]}, "notes": ["Some of this surface's bare mixed dimers have Si up, as a row's tilts were started alternating. ", "HSE06-D3(BJ)'s values are less sure, since the program warned of the surface before the step, the saddle, the path's end and the adsorbed complex (dispersion reference change)."], "states": {"about": "All of these are r²SCAN+rVV10's, unless a key names another method. An atom's number is its place in the cell, and a bonded neighbour is any atom within about 1.3 times the sum of the covalent radii, which at a saddle can be a mere contact. Energies count from the surface before the step, with any arriving gas far away. An imaginary wavenumber is from DFT's curvature along a direction that the optimiser's model gave, so its size is a lower limit. Stiff vibrations are the harmonic ones above 1300 cm⁻¹, of the atoms around the reacting bonds alone. Bader's charges are left out where their basins were doubtful, and on a slab with covalent bonds between like atoms, where their signs can mislead. Löwdin's are on another scale, and are too positive by the electrons that their orbitals miss, as their mean shows. A slab's gap and edges are those of the whole thin slab at its k-points, surface states and underside included, so they aren't the material's own. Those points omit Γ, so they can overstate even the slab's gap, and serve only to compare states. Where a molecule has no bound empty level, its LUMO is a state of its box. The dipole is the whole cell's, and is positive where its positive end is on top.", "in_order": [{"state": "the surface before the step", "is": "a minimum", "bonded_neighbours_Å": {"Si11": "Si12 2.34, Si27 2.38, Ge23 2.42", "Si12": "Si11 2.34, Ge24 2.35, Ge28 2.36"}, "loewdin_charges_e": {"Si11": -0.1, "Si12": 0.27, "mean of all atoms": 0.04}, "gap_eV": {"r²SCAN+rVV10": 0.78, "HSE06-D3(BJ)": 1.16}, "band_edges_from_the_vacuum_eV": {"r²SCAN+rVV10": {"highest_filled": -5.28, "lowest_empty": -4.5}, "HSE06-D3(BJ)": {"highest_filled": -5.42, "lowest_empty": -4.26}}, "dipole_e_Å": -0.24}, {"state": "the arriving gas", "is": "a molecule of GeH₄", "lengths_Å": {"Ge145–H146": 1.52}, "stiff_vibrations_per_cm": [2165, 2175, 2176, 2176], "bonded_neighbours_Å": {"Ge145": "H146 1.52, H149 1.52, H148 1.52, H147 1.52", "H146": "Ge145 1.52"}, "loewdin_charges_e": {"Ge145": 0.39, "H146": -0.04, "mean of all atoms": 0.04}, "homo_lumo_gap_eV": {"r²SCAN+rVV10": 8.5, "HSE06-D3(BJ)": 8.66}}, {"state": "the adsorbed complex", "is": "a minimum off the path, the lowest that was found with the gas whole, which may lie at another site", "energy_eV": -0.56, "lengths_Å": {"Ge145–H146": 1.51, "H148–Si15": 1.74, "Ge145–Si15": 3.01}, "stiff_vibrations_per_cm": [1622, 2163, 2198, 2216], "bonded_neighbours_Å": {"Si15": "H148 1.74, Si31 2.34, Si27 2.34, Ge16 2.50", "Ge145": "H146 1.51, H149 1.51, H147 1.52, H148 1.63", "H146": "Ge145 1.51", "H148": "Ge145 1.63, Si15 1.74"}, "loewdin_charges_e": {"Si15": 0.23, "Ge145": 0.51, "H146": -0.02, "H148": -0.05, "mean of all atoms": 0.03}, "gap_eV": {"r²SCAN+rVV10": 0.77, "HSE06-D3(BJ)": 1.15}, "dipole_e_Å": 0.06, "other_bonds_since_the_reactants": "Si15–H148 formed"}, {"state": "the path's start", "is": "a minimum", "energy_eV": -0.4, "lengths_Å": {"Ge145–Si11": 3.82, "H146–Si12": 1.81, "Ge145–H146": 1.6}}, {"state": "the saddle", "is": "a saddle", "energy_eV": -0.03, "lengths_Å": {"Ge145–Si11": 2.94, "H146–Si12": 1.59, "Ge145–H146": 1.84}, "angles_deg": {"H146–Ge145–Si11": 76, "Ge145–H146–Si12": 119}, "imaginary_wavenumber_per_cm": 237, "stiff_vibrations_per_cm": [1719, 2074, 2135, 2182], "bonded_neighbours_Å": {"Si11": "Si27 2.36, Si12 2.39, Ge23 2.41, Ge145 2.94", "Si12": "H146 1.59, Ge28 2.38, Ge24 2.38, Ge145 2.96, Si11 2.39", "Ge145": "H149 1.52, H148 1.52, H147 1.54, H146 1.84, Si11 2.94, Si12 2.96", "H146": "Si12 1.59, Ge145 1.84"}, "loewdin_charges_e": {"Si11": -0.16, "Si12": 0.25, "Ge145": 0.49, "H146": -0.05, "mean of all atoms": 0.04}, "gap_eV": {"r²SCAN+rVV10": 0.77, "HSE06-D3(BJ)": 1.15}, "dipole_e_Å": 0.09}, {"state": "the path's end", "is": "a minimum", "energy_eV": -2.32, "lengths_Å": {"Ge145–Si11": 2.37, "H146–Si12": 1.49, "Ge145–H146": 4.05}, "stiff_vibrations_per_cm": [2107, 2128, 2137, 2159], "bonded_neighbours_Å": {"Si11": "Si27 2.35, Si12 2.39, Ge145 2.37, Ge23 2.39", "Si12": "H146 1.49, Ge24 2.38, Ge28 2.38, Si11 2.39", "Ge145": "H149 1.53, H147 1.53, H148 1.53, Si11 2.37", "H146": "Si12 1.49"}, "loewdin_charges_e": {"Si11": 0.08, "Si12": 0.2, "Ge145": 0.26, "H146": -0.04, "mean of all atoms": 0.03}, "gap_eV": {"r²SCAN+rVV10": 0.79, "HSE06-D3(BJ)": 1.18}, "dipole_e_Å": -0.16}]}, "structures": {"about": "Positions in Å of the reacting groups and the atoms that hold them, with the vacuum along +z. The slab is periodic in its plane, so two bonded atoms may be printed a cell apart. The minima and saddles are r²SCAN+rVV10's.", "the path's start": "Si11 8.33 7.81 15.65; Si12 10.62 7.73 14.98; Ge23 7.80 5.95 14.18; Ge24 11.46 5.67 14.14; Si27 7.85 9.53 14.07; Ge28 11.45 9.72 14.00; Ge145 11.28 7.83 18.07; H146 11.59 7.86 16.50; H147 12.67 7.89 18.68; H148 10.44 9.05 18.35; H149 10.57 6.52 18.31", "the saddle": "Si11 8.38 7.80 15.52; Si12 10.73 7.73 15.05; Ge23 7.79 5.90 14.16; Ge24 11.47 5.66 14.14; Si27 7.84 9.56 14.06; Ge28 11.46 9.73 14.00; Ge145 10.06 7.92 17.93; H146 11.27 7.83 16.55; H147 11.41 8.06 18.67; H148 9.26 9.18 18.22; H149 9.45 6.58 18.28", "the path's end": "Si11 8.50 7.79 15.32; Si12 10.89 7.74 15.29; Ge23 7.80 5.85 14.12; Ge24 11.45 5.72 14.16; Si27 7.85 9.62 14.00; Ge28 11.45 9.68 14.03; Ge145 7.43 7.91 17.43; H146 11.40 7.81 16.69; H147 7.91 9.12 18.21; H148 5.92 8.04 17.21; H149 7.69 6.64 18.24"}, "run_times": ["relaxations with the learned potential PET-MAD and D3(BJ) (144 atoms): 28 s on 8 vCPUs (Intel Xeon).", "r²SCAN+rVV10 relaxation in our DFT code, with the learned potential PET-MAD choosing the steps, 5 runs (144 to 149 atoms): 52 to 220 s each on 16 vCPUs (AMD EPYC).", "r²SCAN+rVV10 single point in our DFT code, with a search for lower electronic states, 8 runs (144 to 149 atoms): 165 to 244 s each on 16 vCPUs (AMD EPYC).", "search for the step's paths with the learned potential PET-MAD and D3(BJ), 2 runs (149 to 163 atoms): 1,203 to 2,290 s each on 16 vCPUs (Intel Xeon).", "r²SCAN+rVV10 relaxation of a molecule in our DFT code, with the learned potential PET-MAD choosing the steps (5 atoms): 18 s on 8 vCPUs (AMD EPYC).", "r²SCAN+rVV10 single point of a molecule in our DFT code, with a search for lower electronic states (5 atoms): 19 s on 8 vCPUs (AMD EPYC).", "r²SCAN+rVV10 search for saddles and their ends in our DFT code, with the learned potential PET-MAD choosing the steps (149 atoms): 579 s on 16 vCPUs (AMD EPYC).", "rev-vdW-DF2 single point of a molecule in our DFT code, with a search for lower electronic states (5 atoms): 11 s on 8 vCPUs (AMD EPYC).", "RPBE single point of a molecule in our DFT code, with a search for lower electronic states (5 atoms): 6 s on 8 vCPUs (AMD EPYC).", "HSE06-D3(BJ) single point of a molecule in our DFT code, with a search for lower electronic states (5 atoms): 16 s on 8 vCPUs (AMD EPYC).", "rev-vdW-DF2 single point in our DFT code, with a search for lower electronic states (144 atoms): 84 s on 16 vCPUs (AMD EPYC).", "RPBE single point in our DFT code, with a search for lower electronic states (144 atoms): 75 s on 16 vCPUs (AMD EPYC).", "HSE06-D3(BJ) single point in our DFT code, with a search for lower electronic states (144 atoms): 29 s on one H200.", "rev-vdW-DF2 single points on 3 structures in our DFT code, with a search for lower electronic states (149 atoms): 304 s on 16 vCPUs (AMD EPYC).", "RPBE single points on 3 structures in our DFT code, with a search for lower electronic states (149 atoms): 224 s on 16 vCPUs (AMD EPYC).", "HSE06-D3(BJ) single points on 3 structures in our DFT code, with a search for lower electronic states (149 atoms): 83 s on one H200.", "r²SCAN+rVV10 force constants by finite differences in our DFT code, 4 runs (144 to 149 atoms): 544 to 970 s each on 16 vCPUs (AMD EPYC).", "r²SCAN+rVV10 force constants by finite differences in our DFT code (5 atoms): 53 s on 8 vCPUs (AMD EPYC)."]}